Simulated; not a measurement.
{"formula": "CaGe3Br8", "space_group": "R-3m", "property": "spin–orbit splittings at the band edges", "method": {"name": "r²SCAN with spin–orbit coupling", "program": "dft", "known_error": "In our tests on 11 semiconductors with no atom heavier than tellurium, r²SCAN's split-off energies were typically 5% under the measured ones (in Carrier and Wei, arXiv:cond-mat/0403409), while its gaps are usually too narrow, and its spin splittings have had only one test against measurement (Sakano et al., arXiv:1205.3005)."}, "notes": ["The bands, and so the gap, were made self-consistent with spin–orbit coupling, with no atom moved.", "The crystal has an inversion, which with time reversal keeps every level twofold, so no band's spins are split.", "Coordinates of k are in the reciprocal axes of the conventional cell.", "The remaining notes are on the crystal's structure and ground state.", "The gap of a halide in r²SCAN+rVV10 is typically 25 to 35% too narrow, by our tests."], "caution": "Some of these results are doubtful; see the notes after them.", "values": {"r²SCAN_gap_without_the_coupling_eV": 2.65, "r²SCAN_gap_with_the_coupling_eV": 2.62, "valence_top_at": "zone-boundary point k = (0, 0.5, 1)", "conduction_bottom_at": "zone-boundary point k = (0, 0, 1.5)", "valence_spin_splitting_meV": 0, "valence_spin_splitting_coefficient_α_eV_Å": 0, "conduction_spin_splitting_meV": 0, "conduction_spin_splitting_coefficient_α_eV_Å": 0}, "structure": {"cell": {"a": 8.112, "c": 18.955}, "sites": [["Ca", "3a", 0, 0, 0], ["Ge", "9e", 0.5, 0, 0], ["Br", "6c", 0, 0, 0.2493], ["Br", "18h", 0.1634, 0.8366, 0.5827]], "relaxed_in": "r²SCAN+rVV10", "starting_structure": "a calculated one from the Alexandria database"}, "ground_state": {"method": "r²SCAN+rVV10", "program": "dft", "energy_above_hull_meV_per_atom": 14, "magnetic_order": "none"}, "notes_on_the_results": {"notes": ["Without the coupling, the valence edge at the zone-boundary point k = (0, 0.5, 1) has three levels within 261 meV. With it, the second pair of levels there lies 181 meV lower than the first, and the third 253 meV lower. The closest fit to one threefold level has a split-off energy of under 1 meV. That doesn't count as a value, since the fit misses one of the levels by 6.7 meV.", "Without the coupling, the conduction edge isn't a threefold level that lies clear of the other bands, so it gets no split-off energy.", "The remaining notes are on the crystal's structure and ground state.", "The crystal's relaxation began in space group C2/m with 12 atoms in the primitive cell, and ended within 0.03 Å of the higher symmetry of space group R-3m."]}, "run_times": {"this_property": ["r²SCAN single point, 2 runs (12 atoms): 12 s (3×3×3 k-mesh) and 24 s (120 k-points) on 4 vCPUs (Intel Xeon).", "r²SCAN single point with band energies, 2 runs (12 atoms, 3×3×3 k-mesh): 6 s (bands at 51 k-points) and 8 s (bands at 74 k-points) on 16 vCPUs (AMD EPYC).", "r²SCAN+SOC single point with band energies (12 atoms, 3×3×3 k-mesh, with a search for the band edges over many further k-points): 19 s on 16 vCPUs (Intel Xeon).", "Together these used 11 vCPU-minutes."]}}